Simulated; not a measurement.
{"title": "Diffusion of Bi through Ir, by vacancies", "series": ["Bi in elemental metals, on the host's site", "Guests in Ir, on the host's site"], "method": "Plane-wave PAW DFT in our DFT code, in a neutral periodic cell of the ideal crystal, of fixed size, at 0 K, with no zero-point energy or spin–orbit coupling. The learned potential PET-OMat-S 1.0 proposed starting structures, and gives none of the values. r²SCAN relaxed them with quicker settings: a 2×2×2 k-mesh, a smearing of 0.2 eV, coarser grids, larger cores for a host's late metals, and plane waves that fade out around 390 eV. r²SCAN's energies are single points at those structures, on a 6×6×6 mesh (interpolated from a coarser one) with that cutoff at 570 eV and a search for lower electronic and magnetic states, and are extrapolated from a smearing of 0.1 eV to none. PBEsol, RPBE and optB86b-vdW gave single points on the coarse mesh, with spin only where r²SCAN has moments and with those structures stretched to each one's own lattice, and take r²SCAN's correction for the mesh.", "search": "The potential found 3 forms and tried 22 paths between them. r²SCAN then made 4 relaxations, screened the saddles that could matter by single points, and made 2 climbing-image elastic bands, from bent starts. No saddle's vibrations were calculated. The search allows one vacancy, within 4.9 Å of the guest, and at most one host atom on a wrong site, so it leaves out clusters of vacancies. This is diffusion through the perfect lattice, while in a real film grain boundaries are often much faster.", "definitions": "The migration barrier is the highest saddle of the lowest path found on which the guest can travel without end, over the defect's lowest form. The pair has to travel as a whole, so the vacancy must also get round the guest, or leave it and come back. A binding energy is positive where the two attract. The activation energies are the highest saddle over the lone guest on its site, with and without the cost of making the vacancy, and hold at low temperature while few guests are paired. But where a vacancy costs less than the binding energy, most guests on these sites are paired in equilibrium, so the one with equilibrium vacancies counts from the pair, and equals the migration barrier. Clusters aren't allowed for. A guest that prefers another sort of site has to pay that difference too. A removed host atom joins the host. A relaxation volume is by how much the defect would swell a free crystal, and directions are on the conventional cell's three axes.", "known_errors": "Against measurements, the main method's activation energies were 7% off on average (0.23 eV, and at worst 32% too low, for Pt in Pt) for self-diffusion in 9 metals, and 6% off on average (0.22 eV, and at worst 17% too high, for Al in Zr) for 14 solutes in Ni, W, Ti and Zr. Differences between guests in one host were off by 0.28 eV, which is 74% of their mean size, and 10 of the 11 over 0.3 eV had the right sign. That misses our mark for the differences. The barrier wasn't checked apart from the other terms. In tests, a final mesh 1.6 times as dense moved 9 barriers by 0.01 eV on average (0.4% of their size, and 0.03 eV at most), and 21 vacancies' formation energies by 0.03 eV on average (1.4% of their size, and 0.13 eV at most). Cells of twice the size moved 14 barriers by 0.09 eV on average (3.0% of their size, and 0.39 eV at most), and 12 vacancies' formation energies by 0.07 eV on average (2.3% of their size, and 0.29 eV at most). VASP in our DFT code's place moved 7 barriers by 0.01 eV on average (0.3% of their size, and 0.02 eV at most), and 4 vacancies' formation energies by 0.01 eV on average (0.3% of their size, and 0.02 eV at most). The search can miss a lower path or form. Of 53 routes that a test searched again, twice as hard and with other potentials, 4 ended with a saddle or a resting form over 0.1 eV lower, and 2 with one that much higher, by up to 23% of the barrier. Binding energies are less sure in proportion. The denser mesh moved 7 of them by 0.03 eV on average (9% of their size, and 0.06 eV at most), and the larger cells moved 10 by 0.04 eV (10%, and 0.14 eV at most).", "host": {"name": "Ir", "structure": "face-centred cubic", "space_group": "Fm-3m (225)", "r²SCAN lattice constants, Å": [3.845, 3.845, 3.845], "r²SCAN bulk modulus, GPa": 377, "supercell": "108 sites, at least 11.53 Å from their images"}, "values": {"migration barrier, eV": {"r²SCAN": 2.72, "PBEsol": 2.84, "RPBE": 2.52, "optB86b-vdW": 2.64}, "vacancy's formation energy, eV": {"r²SCAN": 1.66, "PBEsol": 1.84, "RPBE": 1.48, "optB86b-vdW": 1.75}, "activation energy with equilibrium vacancies, eV": {"r²SCAN": 3.47, "PBEsol": 3.8, "RPBE": 3.16, "optB86b-vdW": 3.53}, "binding energy of the lowest pair, eV": {"r²SCAN": 0.9, "PBEsol": 0.88, "RPBE": 0.84, "optB86b-vdW": 0.86}, "activation energy at a fixed concentration of vacancies, eV": {"r²SCAN": 1.82, "PBEsol": 1.96, "RPBE": 1.68, "optB86b-vdW": 1.77}, "r²SCAN binding energy of a pair 4.71 Å apart, partly with the quicker settings, eV": 0.04, "the path's highest hop that moves the guest": {"in which": "the guest moves 2.19 Å", "its top over the lowest pair, eV": {"r²SCAN": 0.61, "PBEsol": 0.64, "RPBE": 0.55, "optB86b-vdW": 0.6}}, "directions": "That barrier is for travel in all three dimensions.", "agreement": "r²SCAN, PBEsol, RPBE and optB86b-vdW put the migration barrier from 2.52 to 2.84 eV, a spread of 12% of r²SCAN's value."}, "rates": {"about": "Each is log₁₀ of a rate in s⁻¹, as ν exp(−E/kT) with that functional's energy. ν is 3.3 THz, the frequency in a sine-shaped well of the limiting hop's r²SCAN height, length and mass. That leaves out the entropy and the number of equivalent hops, which can add two or more decades, and an error of 0.1 eV is 0.75 decades at 400 °C.", "one pair's passages over the highest saddle": {"100 °C": {"r²SCAN": -24.2, "PBEsol": -25.9, "RPBE": -21.5, "optB86b-vdW": -23.1}, "400 °C": {"r²SCAN": -7.9, "PBEsol": -8.8, "RPBE": -6.3, "optB86b-vdW": -7.2}, "800 °C": {"r²SCAN": -0.3, "PBEsol": -0.8, "RPBE": 0.7, "optB86b-vdW": 0.1}}, "one guest atom's, with equilibrium vacancies": {"100 °C": {"r²SCAN": -34.4, "PBEsol": -38.8, "RPBE": -30.1, "optB86b-vdW": -35.1}, "400 °C": {"r²SCAN": -13.5, "PBEsol": -15.9, "RPBE": -11.1, "optB86b-vdW": -13.9}, "800 °C": {"r²SCAN": -3.8, "PBEsol": -5.3, "RPBE": -2.3, "optB86b-vdW": -4.0}}}, "the lowest form, in r²SCAN": {"form": "The guest is on a site of Ir, 0.26 Å from its centre. Empty site: Ir (2.5 Å from the guest).", "guest's nearest atoms' distances, Å": {"Ir": [2.7, 2.7, 2.7, 2.7, 2.8, 2.8, 2.9, 2.9, 2.9, 2.9, 3.0]}, "guest's Bader charge, e": 0.91, "guest's Bader volume, Å³": 16.0, "guest's moment, μB": 0.0, "relaxation volume, Å³": 3.0, "atoms around the guest (x y z from it, Å)": "Ir -1.80 0.19 2.00; Ir 0.19 -1.80 -2.00; Ir -1.80 0.19 -2.00; Ir 0.19 -1.80 2.00; Ir 2.15 -1.79 0.00; Ir -1.79 2.15 0.00; Ir 0.19 2.14 -1.95; Ir 2.14 0.19 -1.95; Ir 2.14 0.19 1.95; Ir 0.19 2.14 1.95; Ir 2.12 2.12 0.00"}, "the highest saddle, in r²SCAN": {"on a hop in which": "an atom of Ir moves 2.59 Å", "that atom's nearest atoms' distances, Å": {"Ir": [2.48, 2.49, 2.49, 2.51, 2.85, 2.91, 2.97, 3.0]}, "guest's nearest atoms' distances, Å": {"Ir": [2.69, 2.7, 2.71, 2.75, 2.8, 2.81, 2.87, 2.87, 2.88, 2.9, 2.93, 3.37]}, "guest's Bader charge, e": 0.92, "guest's Bader volume, Å³": 15.5, "guest's moment, μB": 0.0, "relaxation volume, Å³": 6.3, "atoms around the guest (x y z from it, Å)": "Ir -1.98 0.06 -1.83; Ir 1.99 -1.82 0.17; Ir 1.98 0.15 -1.84; Ir -2.05 -1.81 0.26; Ir -0.02 2.12 -1.83; Ir -0.02 -1.82 2.14; Ir 1.94 2.11 0.14; Ir 1.94 0.15 2.11; Ir -1.97 2.10 0.14; Ir -1.98 0.15 2.12; Ir -0.02 2.08 2.07; Ir -0.92 -2.71 -1.78"}, "path": {"about": "Energies here are r²SCAN's with the quicker settings, over form A, which is the lowest with the final ones. These hops can be repeated without end, and each round advances the guest by 1.36 Å along [1 0 1] on average.", "forms": {"A": {"energy, eV": 0.0, "form": "The guest is on a site of Ir, 0.26 Å from its centre. Empty site: Ir (2.5 Å from the guest)."}, "B": {"energy, eV": 0.87, "form": "The guest is on a site of Ir, 0.02 Å from its centre. Empty site: Ir (4.7 Å from the guest)."}}, "hops": [{"from": "A", "to": "B", "in which": "an atom of Ir moves 2.59 Å", "top, eV": 2.84}, {"from": "B", "to": "A", "in which": "an atom of Ir moves 2.59 Å", "top, eV": 2.84}, {"from": "A", "to": "A", "in which": "the guest moves 2.19 Å", "top, eV": 0.69}]}, "run_times": ["r²SCAN relaxation of the perfect supercell, in our DFT code (108 atoms): 62 s on 16 vCPUs (AMD EPYC).", "r²SCAN single points at the full cutoff, on the fine mesh with a search for lower electronic states, and on the coarse mesh, in our DFT code, 2 runs (107 to 108 atoms): 1,034 to 1,072 s each on 16 vCPUs (AMD EPYC).", "single points in PBEsol, RPBE, optB86b-vdW, in our DFT code, 2 runs (107 to 108 atoms): 226 to 270 s each on 8 vCPUs (AMD EPYC).", "relaxations of a reference crystal or molecule in each functional, in our DFT code, 4 runs (1 to 6 atoms): 8 to 101 s each on 8 vCPUs (AMD EPYC, AMD EPYC 9755).", "a search for forms and paths with the learned potential PET-OMat-S 1.0, which only proposes structures (107 atoms): 199 s on 8 vCPUs (AMD EPYC).", "a stretch of the search for the lowest path, which is many r²SCAN relaxations and elastic bands, in our DFT code (107 atoms): 49 s on one H100.", "r²SCAN single points at the full cutoff, on the fine mesh with a search for lower electronic states, and on the coarse mesh, in our DFT code, 4 runs (107 to 108 atoms): 45 to 54 s each on one H100.", "single points in PBEsol, RPBE, optB86b-vdW, in our DFT code, 2 runs (107 to 108 atoms): 18 to 24 s each on one H100.", "a search for single sites' forms with the learned potential PET-OMat-S 1.0, which only proposes structures, 2 runs (107 to 108 atoms): 34 to 73 s each on 4 vCPUs (Intel Xeon).", "r²SCAN relaxations of one site, in our DFT code, 2 runs (107 to 108 atoms): 82 to 91 s each on 8 vCPUs (AMD EPYC, Intel Xeon 6975P-C)."]}